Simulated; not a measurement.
{"formula": "Ti2V11", "space_group": "R-3m", "property": "magnetic ordering temperature, exchange couplings and magnons", "method": {"name": "r²SCAN linear response, with a classical Monte Carlo", "program": "The DFT code and UppASD 6.0.2"}, "notes": ["The spins are turned slightly, with all the electrons free to relax, and the energy is mapped on E = −Σ J e·e over pairs of unit vectors, so a positive J favours parallel spins.", "The response is on a k-mesh of 500 points, with 142 empty bands and a smearing of 0.1 eV.", "The model leaves out anisotropy, which can hold a collinear order against a small gain.", "The Curie–Weiss temperature is much rougher than an ordering temperature, and can have the wrong sign where couplings compete.", "A coupling's neighbours are the number of such pairs that an atom of its first site has, on average.", "An element's sites are numbered as they come in the structure.", "The remaining notes are on the crystal's structure and ground state.", "r²SCAN can give a metal moments that are too large, or that the real one lacks, and can choose the wrong order."], "caution": "Some of these results are doubtful; see the notes after them.", "values": {"curie_temperature_K": null, "mean_field_temperature_K": null, "curie_weiss_temperature_K": 292, "model_keeps_the_order": false, "magnon_bandwidth_meV": null, "mean_spins_with_what_they_induce_μB": {"V3": 0.74}, "chief_couplings": [{"pair": "V3–V3", "distance_Å": 2.41, "neighbours": 1, "J_meV": 20.1}, {"pair": "V3–V3", "distance_Å": 4.88, "neighbours": 6, "J_meV": 4.4}, {"pair": "V3–V3", "distance_Å": 5.44, "neighbours": 6, "J_meV": 6.6}, {"pair": "V3–V3", "distance_Å": 7.17, "neighbours": 3, "J_meV": -4.2}, {"pair": "V3–V3", "distance_Å": 8.67, "neighbours": 3, "J_meV": 1.7}, {"pair": "V3–V3", "distance_Å": 9.43, "neighbours": 6, "J_meV": 0.5}]}, "structure": {"cell": {"a": 4.875, "c": 26.998}, "sites": [["Ti", "6c", 0, 0, 0.1669], ["V", "3a", 0, 0, 0], ["V", "6c", 0, 0, 0.351], ["V", "6c", 0, 0, 0.4554], ["V", "18h", 0.1642, 0.8358, 0.7402]], "relaxed_in": "r²SCAN", "starting_structure": "a calculated one from the Open Quantum Materials Database"}, "ground_state": {"method": "r²SCAN", "program": "dft", "energy_above_hull_meV_per_atom": 94, "magnetic_order": "ferrimagnetic"}, "notes_on_the_results": {"notes": ["In this calculation it is a metal. The moments on Ti (0.60 μB) and V1 (0.20 μB) count as induced, and not as spins.", "All of one atom's couplings add up to: V3 +75.6 meV. The model fades them out between 7 and 14 Å, and each sum is of the faded ones, though the chief couplings are given whole.", "Cooled in UppASD, the model ends in another collinear order, 5.7 meV per spin below this order. That gain is 13.1% of the cooled state's energy. In that state the V3–V3 pairs at 7.17 Å that are parallel in this order have a mean cosine of −1.00, and the V3–V3 pairs at 8.67 Å that are parallel in this order have a mean cosine of −1.00.", "In a classical Monte Carlo (UppASD) the cooled state orders at 238 K, against 336 K in mean field. Since that state isn't the collinear order that was calculated, neither of its temperatures is given as a value. Couplings from small turns may not hold so far from the calculated order, so they suggest only that turning some spins would lower it. Moments this small change their size as they turn, which the model leaves out, so the temperatures may be wrong by a factor of two or more."]}, "run_times": {"this_property": ["r²SCAN single point (13 atoms, 100 k-points, spin-polarised, light settings): 12 s on 4 vCPUs (Intel Xeon).", "r²SCAN single point with exchange couplings (13 atoms, 500 k-points, spin-polarised): 42 min on 16 vCPUs (Intel Xeon).", "UppASD, classical Heisenberg Monte Carlo temperature scan with the model's ground state (2 spins and 136 couplings per cell, supercells of some thousands of spins): 45 s on 16 vCPUs (AMD EPYC).", "Together these used 11 vCPU-hours."]}}